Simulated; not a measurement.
{"formula": "ErAl", "space_group": "Pbcm", "property": "plasma frequency and Fermi velocity", "method": {"name": "r²SCAN", "program": "Our DFT code and BoltzTraP2 26.3.1", "known_error": "In our tests on 28 metals, its plasma frequencies missed the measured ones by 13% in the median and were mostly too high, most of all in the magnets Fe and FeSn, at 1.7 and 2.6 times the measured."}, "notes": ["BoltzTraP2 interpolated the bands from 1793 irreducible k-points. The sums over the Fermi surface are at 300 K, without spin–orbit coupling. The plasma frequency is Drude's, unscreened. All electrons are taken to have one mean free path λ, which isn't calculated. Correlations that make electrons heavier are left out.", "The remaining notes are on the crystal's structure and ground state.", "Er is calculated as trivalent, with its 4f electrons held in the core, so their moment and levels are left out. Its PAW file is pslibrary's, regenerated with an added f projector that was set by agreement with VASP."], "caution": "The crystal's structure or ground state is in some doubt; see the notes after the results.", "values": {"plasma_frequency_eV": 2.4, "rms_fermi_velocity_1e5_m_per_s": 2.91, "resistivity_times_mean_free_path_1e-16_ohm_m2": 27.3, "lowest_plasma_frequency_eV": 1.78, "highest_plasma_frequency_eV": 3.06, "resistivity_times_mean_free_path_along_best_axis_1e-16_ohm_m2": 17.9, "resistivity_times_mean_free_path_along_worst_axis_1e-16_ohm_m2": 43.4}, "structure": {"cell": {"a": 5.774, "b": 11.281, "c": 5.553}, "sites": [["Er", "4d", 0.0997, 0.1675, 0.25], ["Er", "4d", 0.338, 0.484, 0.25], ["Al", "4c", 0.5672, 0.25, 0], ["Al", "4d", 0.1609, 0.9018, 0.25]], "relaxed_in": "r²SCAN", "starting_structure": "a calculated one from the Materials Project"}, "ground_state": {"method": "r²SCAN", "program": "our DFT code", "energy_above_hull_meV_per_atom": 0, "magnetic_order_without_4f_moments": "none"}, "notes_on_the_results": {"notes": ["The plasma frequency is 3.06 eV along c, 2.18 along b and 1.78 along a, with a root mean square of 2.40. On their own k-mesh, these sums have 0.59 states per eV and atom at the Fermi level.", "The resistivity times λ is 17.9 × 10⁻¹⁶ Ω m² along c, 32.2 along b and 43.4 along a, with a harmonic mean of 27.3.", "The remaining notes are on the crystal's structure and ground state.", "Learned potentials relaxed some other structures of this formula and put them higher, and DFT didn't calculate them, so one may still be lower."]}, "run_times": {"this_property": ["Our DFT code, r²SCAN single point with band energies, 10 runs (16 atoms, 144 k-points): from 12 s (bands at 50 k-points) to 39 s (bands at 897 k-points) on 16 vCPUs (AMD EPYC), summing to 4.0 min.", "BoltzTraP2, band interpolation and Boltzmann transport, 5 runs (16 atoms, 8 bands): from 3 s (50 irreducible k-points) to 15 s (1,793 irreducible k-points) on 4 vCPUs (AMD EPYC), summing to 29 s.", "Together these used 66 vCPU-minutes."]}}